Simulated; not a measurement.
{"formula": "SrCaMgP2", "space_group": "Cmc2_1", "property": "electronic permittivity and Born charges", "method": {"name": "HSE06 perturbation theory, with the ions held, on the structure from r²SCAN+rVV10", "program": "dft", "known_error": "In our tests of HSE06 on 19 crystals without moments, the electronic permittivity was typically 2% from the measured one, and at worst 35% too low."}, "notes": ["Those differ slightly, which adds to the error of any difference between the runs, and can by itself fail a check.", "The indices and the reflectance, at normal incidence, hold well below the gap and above the vibrations, and the polarisability is by Clausius and Mossotti's relation. A single permittivity is a mean over directions, and the single index and the reflectance follow from the mean electronic permittivity. The principal indices are listed lowest first, and the birefringence is their spread.", "Tensors have x along a and y in the plane of a and b, and a Born tensor is that of the atom at its site's listed position, with a row for each direction of the field. An element's sites are numbered in the structure's order.", "The structure's stability wasn't tested in HSE06.", "The remaining notes are on the crystal's structure and ground state.", "The gap in r²SCAN+rVV10 is typically 20 to 30% too narrow, by our tests."], "caution": "Some of these results are doubtful; see the notes after them.", "structure": {"cell": {"a": 4.263, "b": 16.576, "c": 6.967}, "sites": [["Sr", "4a", 0, 0.2002, 0], ["Ca", "4a", 0, 0.0303, 0.3127], ["Mg", "4a", 0, 0.4048, 0.1521], ["P", "4a", 0, 0.1683, 0.5574], ["P", "4a", 0, 0.4431, 0.5201]], "relaxed_in": "r²SCAN+rVV10", "starting_structure": "a calculated one from the Open Quantum Materials Database"}, "values": {"electronic_permittivity": 6.89, "refractive_index": 2.63, "principal_refractive_indices": [2.617, 2.628, 2.632], "birefringence": 0.014, "reflectance_below_the_gap": 0.201, "electronic_polarisability_Å3_per_formula_unit": 19.5, "electronic_permittivity_tensor": [[6.93, 0, 0], [0, 6.85, 0], [0, 0, 6.91]], "born_charges_e": [{"site": "Sr", "mean": 2.42, "tensor": [[2.27, 0, 0], [0, 2.91, 0.27], [0, 0.3, 2.09]]}, {"site": "Ca", "mean": 2.05, "tensor": [[2.32, 0, 0], [0, 1.64, 0.17], [0, 0.15, 2.19]]}, {"site": "Mg", "mean": 1.67, "tensor": [[1.82, 0, 0], [0, 1.54, 0.11], [0, -0.04, 1.64]]}, {"site": "P1", "mean": -3.05, "tensor": [[-3.12, 0, 0], [0, -3.24, 0.11], [0, -0.01, -2.79]]}, {"site": "P2", "mean": -3.09, "tensor": [[-3.28, 0, 0], [0, -2.85, -0.33], [0, -0.17, -3.13]]}]}, "ground_state": {"method": "r²SCAN+rVV10", "program": "dft", "energy_above_hull_meV_per_atom": 0, "magnetic_order": "none"}, "notes_on_the_results": {"notes": ["The field's k-mesh was a little too coarse. So HSE06's response is corrected by two thirds of the change that r²SCAN shows from that mesh to a converged one, since HSE06's electronic permittivity changed by about that share in our tests. Uncorrected, the mean electronic permittivity is 6.71.", "Where the gap without exact exchange is narrow or closed, as it is here, HSE06's electronic permittivity can be far off."]}, "run_times": {"this_property": ["HSE06 single point (10 atoms, 24 k-points): 13 s on 16 vCPUs (AMD EPYC).", "HSE06 DFPT permittivity and Born charges with their ground state (10 atoms, 24 k-points): 11 min on 16 vCPUs (AMD EPYC).", "r²SCAN DFPT permittivity and Born charges with their ground state (10 atoms, 24 k-points): 67 s on 4 vCPUs (AMD EPYC).", "r²SCAN DFPT permittivity and Born charges with their ground state (10 atoms, 60 k-points, 270-point k-mesh for the density and further k-points of its own for the field's response): 49 s on 16 vCPUs (AMD EPYC).", "Together these used 3.3 vCPU-hours."]}}